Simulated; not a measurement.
{"formula": "Mg5Ga2", "space_group": "C2/c", "property": "Bader charges", "method": {"name": "r²SCAN, with Bader's analysis of the density", "program": "our DFT code", "known_error": "In our tests on over 100 crystals, our DFT code's and VASP's mean charges of an element differed by 0.01 e in the median, and by about 0.3 e at most, in perchlorates, where our DFT code's match a calculation with all the electrons."}, "notes": ["Sites are numbered by element in the order of the structure's list, and are given only where an element's atoms differ by 0.05 e or more.", "A Bader charge is not an oxidation state: in a salt it's usually smaller, and in an alloy it also counts how the atoms share the space.", "Our own script averages the atoms' charges, and gives any maximum of the density on a bond between two like atoms of a non-metal or metalloid to those atoms.", "Electrons between the atoms, as in an electride, count as an atom's unless the density has a maximum there."], "structure": {"cell": {"a": 14.621, "b": 5.359, "c": 7.628, "beta": 100.75}, "sites": [["Mg", "4e", 0, 0.1427, 0.25], ["Mg", "8f", 0.0919, 0.338, 0.9294], ["Mg", "8f", 0.2149, 0.1171, 0.3193], ["Ga", "8f", 0.1077, 0.1972, 0.584]], "relaxed_in": "r²SCAN", "starting_structure": "a calculated one from the Alexandria database"}, "values": {"mean_charges_e": {"Mg": 1.39, "Ga": -3.47}, "charges_of_unlike_sites_e": {"Mg1": 1.44, "Mg2": 1.4, "Mg3": 1.34}, "mean_basin_volumes_Å3": {"Mg": 9.0, "Ga": 50.8}}, "ground_state": {"method": "r²SCAN", "program": "our DFT code", "energy_above_hull_meV_per_atom": 31, "magnetic_order": "none"}, "notes_on_the_results": {"notes": ["The remaining notes are on the crystal's structure and ground state.", "The crystal lies 31 meV per atom above another structure of this formula, a measured one (COD 1522852) in space group Ibam."]}, "run_times": {"this_property": ["Our DFT code, r²SCAN single point with Bader charges (14 atoms, 360 k-points): 19 s on 16 vCPUs (AMD EPYC)."]}}